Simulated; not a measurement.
{"formula": "MoRu3", "space_group": "Pmm2", "property": "relaxed structure and formation energy", "method": {"name": "r²SCAN", "program": "dft", "known_error": "On alloys and other crystals with few anions or none in our tests, it missed measured formation enthalpies by 0.05 eV per atom and volumes by 1.5% on average. Its competing phases and elements may have used one too. Put on one zero, their energies agreed within 0.13 meV per atom in nine of ten, but about one magnetic run in fifty ended in another state."}, "notes": ["A learned potential took the relaxation's first steps, and DFT finished it. No distortion of lower symmetry was looked for, except any that an order of spins or orbitals brings, so the crystal may be unstable against one.", "The hull is built from a list of measured and predicted phases of these elements, in the same method. Most of those were relaxed by a learned potential and then loosely by DFT, which in a few left the potential's cell as it was.", "In our tests the cohesive energies of 22 transition metals missed by 0.4 eV per atom on average, and a compound carries its elements' errors in proportion.", "The states at the Fermi level are averaged over about 0.1 eV.", "A label such as Ru1 counts that element's sites, in the structure's order.", "The formation energy is relative to bcc Mo and hcp Ru."], "caution": "Some of these results are doubtful; see the notes after them.", "values": {"formation_energy_eV_per_atom": -0.015, "energy_above_hull_meV_per_atom": 36, "cohesive_energy_eV_per_atom": 6.14, "band_gap_eV": 0.0, "states_at_fermi_level_per_eV_per_atom": 0.91, "unenhanced_sommerfeld_coefficient_mJ_per_K2_per_mol_of_atoms": 2.15, "density_g_per_cm3": 11.85, "volume_Å3_per_atom": 13.99, "magnetic_order": "none", "dimensions_of_bonding": 3, "is_polar": true, "nearest_neighbours_Å": {"Ru–Ru": 2.66, "Mo–Ru": 2.68}, "neighbours": {"Mo": "10 Ru (6 at 2.68, 2 at 2.69 and 2 at 2.76 Å) and 2 Mo at 2.75 Å [anticuboctahedron]", "Ru1": "10 Ru at 2.66 to 2.75 Å and 2 Mo at 2.68 Å [anticuboctahedron]", "Ru2": "8 Ru (4 at 2.66, 2 at 2.70 and 2 at 2.75 Å) and 4 Mo (2 at 2.69 and 2 at 2.76 Å) [anticuboctahedron]", "Ru3": "4 Mo at 2.68 Å and 8 Ru at 2.70 to 2.75 Å [anticuboctahedron]"}, "lowest_mixture_of_other_formulas": [{"formula": "MoRu7", "space_group": "P-3m1", "share_of_atoms": 0.857, "formation_energy_eV_per_atom": -0.035, "structure_is_from": "our own calculations"}, {"formula": "Mo", "share_of_atoms": 0.143}], "energy_above_that_mixture_meV_per_atom": 16}, "structure": {"cell": {"a": 2.746, "b": 4.328, "c": 4.708}, "sites": [["Mo", "1a", 0, 0, 0], ["Ru", "1b", 0, 0.5, 0.3373], ["Ru", "1c", 0.5, 0, 0.4903], ["Ru", "1d", 0.5, 0.5, 0.8324]], "relaxed_in": "r²SCAN", "before_relaxation": {"source": "a calculated one from the Alexandria database", "space_group": "Pmm2", "cell": {"a": 2.763, "b": 4.372, "c": 4.75}, "sites": [["Mo", "1a", 0, 0, 0], ["Ru", "1b", 0, 0.5, 0.336], ["Ru", "1c", 0.5, 0, 0.4908], ["Ru", "1d", 0.5, 0.5, 0.8315]]}}, "notes_on_the_results": {"notes": ["The crystal lies 36 meV per atom above another structure of this formula, one from the Materials Project in space group P6_3/mmc. That structure has a formation energy of −0.050 eV per atom and 14.0 Å³ per atom, and is listed with 8 atoms in its primitive cell. On its own mesh of k-points, that structure's gap is zero in r²SCAN.", "No lower state came from starting with parallel or opposed spins."]}, "run_times": {"relaxation_and_ground_state": ["The learned potential PET-MAD, first guess at the structure, which DFT may not use (4 atoms): 12 s on 4 vCPUs (AMD EPYC).", "r²SCAN single point, 19 runs: from 6 s (4 atoms, 588 k-points, light settings) to 21 s (8 atoms, 294 k-points, spin-polarised, light settings) on 4 vCPUs (AMD EPYC), summing to 4.4 min.", "r²SCAN relaxation (4 atoms, 700 k-points, 5 steps): 27 s on 4 vCPUs (AMD EPYC).", "r²SCAN relaxation (4 atoms, 3,740 k-points, 4 steps): 16 s on 16 vCPUs (AMD EPYC).", "r²SCAN single point with band energies (4 atoms, 770 k-points, bands at 584 k-points): 20 s on 4 vCPUs (AMD EPYC).", "Together these used 26 vCPU-minutes."]}}